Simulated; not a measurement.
{"formula": "Mg2VN3", "space_group": "Cmc2_1", "property": "point defect", "of": {"defect": "C on N's site", "site": ["N", "4a", 0, 0.3641, 0.1296]}, "method": {"name": "HSE06 supercell at one k-point, with the atoms held where r²SCAN left them after a search in PBEsol, and corrected for its size", "program": "VASP 6.6.1, with our DFT code for the band gap and the permittivities, and pydefect 0.10.1 for the correction"}, "notes": ["VASP then ran HSE06 on six of the defect's structures and on the perfect cell, with the atoms held. Those are the states that were stable in r²SCAN or might become so, and the hybrid hasn't tested any other charge. The valence-band top is the perfect cell's highest level, moved by r²SCAN's step from its k-point to the true top, and the gap of 3.1 eV is HSE06's by our DFT code.", "Only the nearest neighbours are listed, so longer bonds may be left out.", "The remaining notes are on the crystal's structure and ground state.", "The gap in r²SCAN is typically 20 to 30% too narrow, by our tests."], "caution": "Some of these results are doubtful; see the notes after them.", "structure": {"cell": {"a": 9.849, "b": 5.788, "c": 5.05}, "sites": [["Mg", "8b", 0.1648, 0.1661, 0], ["V", "4a", 0, 0.3361, 0.4943], ["N", "4a", 0, 0.3641, 0.1296], ["N", "8b", 0.1484, 0.1839, 0.5824]], "relaxed_in": "r²SCAN", "starting_structure": "a calculated one from the Materials Project"}, "values": {"host_band_gap_eV": 3.06, "stable_charges": null, "transition_levels": [{"charges": "+3/+2", "above_valence_band_eV": 0.8, "below_conduction_band_eV": 2.26}, {"charges": "+2/0", "above_valence_band_eV": null, "below_conduction_band_eV": null}, {"charges": "0/-1", "above_valence_band_eV": 1.31, "below_conduction_band_eV": 1.75}]}, "ground_state": {"method": "r²SCAN", "program": "our DFT code", "energy_above_hull_meV_per_atom": 0, "magnetic_order": "none"}, "notes_on_the_results": {"notes": ["Charges from +3 to −1 were calculated, in a supercell of 72 atoms whose images lie 9.8 Å apart. There, at one mean-value k-point, away from Γ, VASP relaxed 17 defect structures with PBEsol, and then, with r²SCAN, the best at each charge that the defect held. A relaxation stops, often at its first step in the second functional, once it is predicted to gain under 4 meV more in the first or 8 meV in the second, and that gain is counted. One that runs out of steps may have up to 50 meV left. The size correction (after Kumagai and Oba) uses a static permittivity of 10.4 to 14.4 by axis. Of two sites it is on the one that is lowest at a charge of −1, by 0.33 eV in PBEsol. Its other charges were started only there, and on another site its levels may differ.", "The study in r²SCAN has these doubts. The closed shell at a charge of +1 came out unstable beside a stable open one, from whose structure it wasn't started. So a lower form or spin of it may have been missed, and its energy and levels aren't settled. The hybrid ran only on its structures, so a level beside a charge of +1 isn't settled here either.", "As the Fermi level rises through the gap, the defect's charge seems to go from +3 to +2, then 0, then −1. (+3/+2) lies 0.80 eV above the valence-band top and 2.26 eV below the conduction-band bottom. (+2/0) isn't settled, and came out 0.81 eV above the valence-band top and 2.24 eV below the conduction-band bottom. It takes more than one electron at once (negative U), and there the charge +1 lies 0.22 eV higher. (0/−1) lies 1.31 eV above the valence-band top and 1.75 eV below the conduction-band bottom.", "Counting from the valence-band top, the study from r²SCAN's energies, in the same gap, has (+3/0) at 0.69 eV; (0/−1) at 1.34 eV. Not all of that study's levels are settled.", "At a charge of −1, it has 2 V at 1.86 Å and 2 Mg at 2.13 Å, where N had 2 V at 1.86 Å and 2 Mg at 2.09 Å. At a charge of 0, with one unpaired electron and 34% of the atoms' spin on one C, it has 2 V at 1.90 Å and 2 Mg at 2.19 Å, where N had 2 V at 1.86 Å and 2 Mg at 2.09 Å. At a charge of +2, with one unpaired electron and 47% of the atoms' spin on one V, it has 1 N at 1.35 Å and 1 Mg at 2.29 Å, where N had 2 V at 1.86 Å and 2 Mg at 2.09 Å (of which 1 Mg is now 2.68 Å away and 2 V are now 2.06 to 2.09 Å away), and lies 0.7 Å off the site, and one N atom has moved 1.0 Å towards the defect's site. At a charge of +3, it has 1 N at 1.29 Å and 1 V at 2.03 Å, where N had 2 V at 1.86 Å and 2 Mg at 2.09 Å (of which 2 Mg are now 2.35 to 2.96 Å away and 1 V is now 2.22 Å away), and lies 0.9 Å off the site, and one N atom has moved 0.9 Å towards the defect's site.", "At a charge of +3, HSE06 leaves a force of 1.1 eV/Å, net of any in the perfect cell, on an atom, so that state might gain up to some tenths of an eV by relaxing.", "HSE06 often makes so wide a gap too narrow, by a few tenths of an eV or, in the widest, by over 2 eV, so levels may lie further from one edge or both than is given, and one just inside the true gap may be missed."], "on_the_method": {"known_error": "Only two deep acceptors' levels were checked, which were 0.06 and 0.13 eV deeper than measured."}}, "run_times": {"this_property": ["Our DFT code, r²SCAN single point (12 atoms, 72 k-points): 5 s on 4 vCPUs (Intel Xeon 6975P-C).", "Our DFT code, HSE06 single point with band energies (12 atoms, 64 k-points, bands at 4 k-points): 47 s on 16 vCPUs (Intel Xeon).", "Our DFT code, r²SCAN single point with band energies (12 atoms, 126 k-points, bands at 4 k-points): 15 s on 4 vCPUs (Intel Xeon).", "Our DFT code, r²SCAN DFPT Γ-point phonons, permittivity and Born charges with their ground state (12 atoms, 96 k-points, further k-points of its own for the field's response): 87 s on 4 vCPUs (Intel Xeon Platinum 8175M).", "pydefect, finite-size charge corrections, 28 runs: 2 to 3 s each on 4 vCPUs (AMD EPYC), summing to 62 s.", "Its runs, timed or not, include those on the perfect crystal, and the semilocal search for the defect's structures."]}}